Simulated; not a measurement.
{"formula": "Mn2S3", "space_group": "P-31c", "property": "relaxed structure and formation energy", "method": {"name": "r²SCAN", "program": "dft", "known_error": "On magnetic metals in our tests, it missed measured formation enthalpies by 0.08 eV per atom and volumes by 2% on average. Its competing phases and elements may have used any of our builds. Put on one zero, their energies agreed within 0.13 meV per atom in nine of ten, but about one magnetic run in fifty ended in another state."}, "notes": ["A learned potential took the relaxation's first steps, and DFT finished it. No distortion of lower symmetry was looked for, except any that an order of spins or orbitals brings, so the crystal may be unstable against one.", "The hull is built from a list of measured and predicted phases of these elements, in the same method. Most of those were relaxed by a learned potential and then loosely by DFT, which in a few left the potential's cell as it was.", "In our tests the cohesive energies of 22 transition metals missed by 0.4 eV per atom on average, and a compound carries its elements' errors in proportion.", "The states at the Fermi level are averaged over about 0.1 eV.", "A label such as Mn1 counts that element's sites, in the structure's order.", "The formation energy is relative to antiferromagnetic δ-Mn (lower in r²SCAN than its usual form) and orthorhombic S₈.", "Without a U, r²SCAN can turn an insulating sulfide or selenide with moments into a metal, as r²SCAN did GaV₄S₈ in our tests, though most such metals had no gap in HSE06 either.", "r²SCAN can give a metal moments that are too large, or that the real one lacks, and can choose the wrong order.", "r²SCAN's large moments on Mn made several metals' volumes over 5% too large in our tests."], "caution": "Some of these results are doubtful; see the notes after them.", "values": {"formation_energy_eV_per_atom": -0.877, "energy_above_hull_meV_per_atom": 41, "cohesive_energy_eV_per_atom": 3.94, "band_gap_eV": 0.0, "states_at_fermi_level_per_eV_per_atom": 0.41, "unenhanced_sommerfeld_coefficient_mJ_per_K2_per_mol_of_atoms": 0.97, "density_g_per_cm3": 3.73, "volume_Å3_per_atom": 18.36, "magnetic_order": "antiferromagnetic", "kind_of_order_is_decided_in_this_method": true, "net_moment_μB_per_formula_unit": 0.0, "dimensions_of_bonding": 3, "is_polar": false, "nearest_neighbours_Å": {"Mn–S": 2.39}, "neighbours": {"Mn1": "6 S at 2.46 Å [MnS₆ octahedron, angles 87 to 93°]", "Mn2": "6 S at 2.50 Å and 2 Mn at 3.01 Å [MnS₆ octahedron, angles 84 to 97°]", "Mn3": "6 S (3 at 2.39 and 3 at 2.40 Å) and 1 Mn at 3.01 Å [MnS₆ octahedron, angles 87 to 95°]", "S": "4 Mn at 2.39 to 2.50 Å"}, "lowest_mixture_of_other_formulas": [{"formula": "MnS2", "space_group": "P-3m1", "share_of_atoms": 0.6, "formation_energy_eV_per_atom": -0.782, "structure_is_by_analogy": true}, {"formula": "MnS", "space_group": "F-43m", "share_of_atoms": 0.4, "formation_energy_eV_per_atom": -1.12, "structure_is_from": "the Materials Project"}], "energy_above_that_mixture_meV_per_atom": 41}, "structure": {"cell": {"a": 6.011, "c": 11.734}, "sites": [["Mn", "2b", 0, 0, 0], ["Mn", "2c", "1/3", "2/3", 0.25], ["Mn", "4f", "1/3", "2/3", 0.5065], ["S", "12i", 0.0105, 0.3474, 0.1144]], "relaxed_in": "r²SCAN", "before_relaxation": {"source": "a guess, made by putting other elements into another crystal's structure, and relaxing or resizing it with learned potentials", "space_group": "P-31c", "cell": {"a": 6.089, "c": 11.468}, "sites": [["Mn", "2b", 0, 0, 0], ["Mn", "2c", "1/3", "2/3", 0.25], ["Mn", "4f", "1/3", "2/3", 0.5138], ["S", "12i", 0.0151, 0.3444, 0.1177]]}}, "notes_on_the_results": {"notes": ["Through its 6 S, Mn1 shares edges with 6 Mn, and corners with 6 Mn (Mn–S–Mn 133°). Through its 6 S, Mn2 shares faces with 2 Mn, and corners with 12 Mn (Mn–S–Mn 133 to 134°). Through its 6 S, Mn3 shares a face with 1 Mn, edges with 6 Mn, and corners with 3 Mn (Mn–S–Mn 134°).", "The MnS in the mixture lies 45 meV per atom below its usual form, which is in space group Fm-3m (COD 9008675).", "Another structure of this formula, one built by analogy with a form of Cr₂S₃, in space group R-3, lies 2 meV per atom below the crystal, which counts as a tie, and has nearly the same volume.", "The relaxed crystal is itself among the listed phases, one built by analogy.", "In its magnetic order, a distortion strains the crystal by up to 0.8% and shifts atoms by up to 0.05 Å, which is averaged out in the structure that is given. Before that averaging, Mn1 has 6 S (2 at 2.42, 2 at 2.45 and 2 at 2.49 Å); Mn3 has 6 S at 2.36 to 2.42 Å; Mn2 has 6 S (2 at 2.48, 2 at 2.51 and 2 at 2.52 Å)."]}, "run_times": {"relaxation_and_ground_state": ["The learned potential PET-OMat, first guess at the structure, which DFT may not use (20 atoms): 10 s on 4 vCPUs (AMD EPYC).", "r²SCAN single point (20 atoms, 32 k-points, spin-polarised): 29 s on 4 vCPUs (Intel Xeon).", "r²SCAN single point, 17 runs (spin-polarised): from 12 s (20 atoms, 150 k-points, light settings) to 57 s (40 atoms, 160 k-points) on 16 vCPUs, summing to 6.9 min.", "r²SCAN relaxation, 4 runs (spin-polarised): from 29 s (20 atoms, 144 k-points, 7 steps) to 1.9 min (40 atoms, 54 k-points, 8 steps) on 16 vCPUs (Intel Xeon), summing to 4.1 min.", "r²SCAN single point with band energies (40 atoms, 160 k-points, bands at 117 k-points, spin-polarised): 2.5 min on 16 vCPUs (Intel Xeon).", "Together these used 3.7 vCPU-hours."]}}